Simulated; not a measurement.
{"formula": "BaGa2GeSe6", "space_group": "P1", "property": "Bader charges", "method": {"name": "r²SCAN+rVV10, with Bader's analysis of the density", "program": "our DFT code", "known_error": "In our tests on over 100 crystals, our DFT code's and VASP's mean charges of an element differed by 0.01 e in the median, and by about 0.3 e at most, in perchlorates, where our DFT code's match a calculation with all the electrons."}, "notes": ["Sites are numbered by element in the order of the structure's list, and are given only where an element's atoms differ by 0.05 e or more.", "A Bader charge is not an oxidation state: in a salt it's usually smaller, and in an alloy it also counts how the atoms share the space.", "Our own script averages the atoms' charges, and gives any maximum of the density on a bond between two like atoms of a non-metal or metalloid to those atoms.", "The remaining notes are on the crystal's structure and ground state.", "The gap in r²SCAN+rVV10 is typically 20 to 30% too narrow, by our tests."], "values": {"mean_charges_e": {"Ba": 1.55, "Ga": 1.06, "Ge": 1.01, "Se": -0.78}, "charges_of_unlike_sites_e": {"Se1": -0.75, "Se2": -0.75, "Se3": -0.74, "Se4": -0.86, "Se5": -0.73, "Se6": -0.85}, "mean_basin_volumes_Å3": {"Ba": 29.6, "Ga": 14.2, "Ge": 15.3, "Se": 32.0}}, "structure": {"cell": {"a": 6.482, "b": 6.543, "c": 6.621, "alpha": 99.33, "beta": 102.23, "gamma": 99.08}, "sites": [["Ba", "1a", 0, 0, 0], ["Ga", "1a", 0.5412, 0.394, 0.8313], ["Ga", "1a", 0.806, 0.5329, 0.4162], ["Ge", "1a", 0.389, 0.8206, 0.5576], ["Se", "1a", 0.1259, 0.5893, 0.2783], ["Se", "1a", 0.2496, 0.1347, 0.5843], ["Se", "1a", 0.4455, 0.7372, 0.8956], ["Se", "1a", 0.5755, 0.2554, 0.1467], ["Se", "1a", 0.7219, 0.881, 0.4672], ["Se", "1a", 0.8866, 0.4474, 0.7573]], "relaxed_in": "r²SCAN+rVV10", "starting_structure": "a calculated one from the Materials Project"}, "ground_state": {"method": "r²SCAN+rVV10", "program": "our DFT code", "energy_above_hull_meV_per_atom": 0, "magnetic_order": "none"}, "run_times": {"this_property": ["Our DFT code, r²SCAN+rVV10 single point with Bader charges (10 atoms, 168 k-points): 25 s on 16 vCPUs (AMD EPYC)."]}}